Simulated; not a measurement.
{"formula": "Cs2HgCl2F2", "space_group": "I4/mmm", "property": "electric field gradients and quadrupole couplings", "method": {"name": "r²SCAN+rVV10", "program": "dft", "known_error": "These runs use's own PAW data, which differ from the ground state's."}, "notes": ["The gradients are for atoms at rest. Vzz is the tensor's principal value of largest size. A coupling is the size of eQVzz/h, for the isotope's tabulated quadrupole moment Q (Stone, IAEA, INDC(NDS)-0833, 2021).", "Spin–orbit coupling is left out, which can move the gradients at and beside Hg. In our tests it moved some heavy elements' by next to nothing, and Bi's in Bi₂Se₃ by over half.", "We haven't compared a gradient at Hg with measurement, so the known error doesn't cover it.", "The remaining notes are on the crystal's structure and ground state.", "The gap of a halide in r²SCAN+rVV10 is typically 25 to 35% too narrow, by our tests."], "values": {"sites": {"Cs": {"Vzz_1e21_V_per_m2": 4.07, "asymmetry": 0.0, "isotope": "133Cs", "quadrupole_coupling_size_MHz": 0.337, "highest_NQR_line_MHz": 0.072}, "Hg": {"Vzz_1e21_V_per_m2": -22.4, "asymmetry": 0.0, "Vzz_axis": "along c (towards a neighbouring Cl)", "isotope": "201Hg", "quadrupole_coupling_size_MHz": 210, "highest_NQR_line_MHz": 105}, "Cl": {"Vzz_1e21_V_per_m2": 14.4, "asymmetry": 0.0, "isotope": "35Cl", "quadrupole_coupling_size_MHz": 28.5, "highest_NQR_line_MHz": 14.2}, "F": {"Vzz_1e21_V_per_m2": 8.32, "asymmetry": 0.14}}}, "structure": {"cell": {"a": 4.865, "c": 15.812}, "sites": [["Cs", "4e", 0, 0, 0.3784], ["Hg", "2a", 0, 0, 0], ["Cl", "4e", 0, 0, 0.1578], ["F", "4c", 0, 0.5, 0]], "relaxed_in": "r²SCAN+rVV10", "starting_structure": "a calculated one, made by putting other elements into a structure from the Materials Project or the Crystallography Open Database and relaxing it with the learned potential PET-OMat"}, "ground_state": {"method": "r²SCAN+rVV10", "program": "dft", "energy_above_hull_meV_per_atom": 0, "magnetic_order": "none"}, "run_times": {"this_property": ["r²SCAN+rVV10 single point with electric field gradients (7 atoms, 243 k-points): 20 s on 4 vCPUs (Intel Xeon)."]}}